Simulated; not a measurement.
{"formula": "Cs2Y2NpSe6", "space_group": "C2/m", "property": "Mössbauer parameters", "of": {"nucleus": "237Np"}, "method": {"name": "r²SCAN+rVV10", "program": "dft", "known_error": "In our tests its isomer shifts missed 6 measured ones by 6 mm/s on average, of a range of 92."}, "notes": ["The parameters are for atoms at rest. They are calculated with harder PAW data than usual. Velocities are for the γ ray of 59.54 keV. The coupling is eQVzz, for the ground level's tabulated quadrupole moment Q of +3886 mb (Stone, IAEA, INDC(NDS)-0833, 2021).", "The isomer shift is against NpAl₂, from the density at the nucleus by a straight line that is fitted to the measured shifts of 6 sites. So few sites, of which only one is in a metal, make the known error itself unsure. The one of Np(VI) was missed by 16 mm/s when it was left out of the fit. We haven't compared this nucleus's calculated couplings with measured ones.", "Spin–orbit coupling is left out, which can move the gradients at and beside Np. In our tests it moved some heavy elements' by next to nothing, and Bi's in Bi₂Se₃ by over half.", "The gradients are those of the magnetic state, whose order, uneven filling of the orbitals or slight distortion can give a site a gradient or an asymmetry that the structure's symmetry forbids.", "The remaining notes are on the crystal's structure and ground state.", "A partly filled 5f shell has several states in r²SCAN, and a calculation can end in one that is up to 0.1 eV per atom above the lowest, with another gap and another ranking of the magnetic orders.", "The ground state's moments on neptunium are the spins alone, without the orbital moments that spin–orbit coupling brings. The real moments on neptunium, and their order, may be quite different, or they may vanish.", "r²SCAN puts the filled 5f levels of neptunium too high and the empty ones too low, so the real gap may be much wider than r²SCAN's.", "With spin–orbit coupling a gap in r²SCAN+rVV10 is usually too narrow, so it needn't be nearer the real one than the gap without.", "r²SCAN+rVV10 can choose the wrong magnetic order, or give one to a crystal that really has none."], "caution": "The crystal's structure or ground state is in some doubt; see the notes after the results.", "values": {"sites": {"Np": {"isomer_shift_mm_per_s": -1, "quadrupole_coupling_mm_per_s": null}}}, "structure": {"cell": {"a": 7.192, "b": 12.459, "c": 8.826, "beta": 106.1}, "sites": [["Cs", "4g", 0, 0.1686, 0], ["Y", "4h", 0, 0.3332, 0.5], ["Np", "2c", 0, 0, 0.5], ["Se", "4i", 0.2671, 0, 0.3163], ["Se", "8j", 0.2274, 0.1643, 0.684]], "relaxed_in": "r²SCAN+rVV10", "starting_structure": "a calculated one from the Alexandria database"}, "ground_state": {"method": "r²SCAN+rVV10", "program": "dft", "energy_above_hull_meV_per_atom": 0, "magnetic_order": "antiferromagnetic"}, "notes_on_the_results": {"notes": ["At Np the calculation gives a quadrupole coupling eQVzz of +17.78 mm/s, from Vzz = +9.09 at 55° to its shortest bond (to Se) and η = 0.12, with Vzz in 10²¹ V/m².", "No quadrupole coupling is given as a value, since the f shell may be partly filled, and this calculation can't be relied on for which of its orbitals are filled.", "No hyperfine field is given, since at Np it usually comes mostly from the 5f electrons' orbital moment, which needs spin–orbit coupling.", "The remaining notes are on the crystal's structure and ground state.", "The spins lie 7.2 Å or more apart and hardly couple, so they would be paramagnetic at all but the lowest temperatures.", "The ground state's band edges weren't searched for again with spin–orbit coupling, so its gap with that may be too wide."]}, "run_times": {"this_property": ["r²SCAN+rVV10 single point with electric field gradients (22 atoms, 48 k-points, spin-polarised, 800 eV cutoff): 24 min on 32 vCPUs (Intel Xeon)."]}}